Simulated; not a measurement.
{"formula": "GeO2", "space_group": "P4_2/mnm", "property": "Seebeck coefficient against doping and temperature", "of": {"carriers": "electrons"}, "method": {"name": "Boltzmann equation at a constant relaxation time, on HSE06's bands with spin–orbit coupling, as our own script fitted them to its levels and r²SCAN's", "program": "The DFT code and BoltzTraP2 26.3.1", "known_error": "In our only tests with gaps over 1 eV in r²SCAN, on three oxides and TiCoSb, whose gaps reach 2.2 eV, it fell short of all 14 measured coefficients, typically by a third."}, "notes": ["BoltzTraP2 interpolated the bands from 118 k-points that symmetry leaves distinct, and misses further points near the edges by about 1 meV.", "Each mass is that of one parabolic band with as many electrons and the same conductivity or Seebeck coefficient.", "The values without an axis are for grains of all orientations side by side.", "While one sign of carrier conducts, the coefficient depends on how the relaxation time changes with energy, and not on its length. The second set of values has scattering in proportion to the density of states, which in doped crystals missed measurements by more, nearly always falling short, and sometimes had the wrong sign.", "The highest power factor is sought among the dopings of 10¹⁷ to 10²¹ per cm³ that give the coefficient the carriers' own sign, and leave the Fermi level within 0.5 eV of the gap.", "Doping only moves the Fermi level in the static crystal's bands, which is crude at 10²¹ per cm³. Phonon drag and polarons are left out, and whether the crystal can be so doped or so heated isn't calculated.", "The remaining notes are on the crystal's structure and ground state.", "The gap in r²SCAN is typically 20 to 30% too narrow, by our tests."], "caution": "Some of these results are doubtful; see the notes after them.", "values": {"net_doping_per_cm3": [1e+18, 1e+19, 1e+20, 1e+21], "seebeck_coefficient_microvolt_per_K": {"300 K": [-328, -148, -40, null], "600 K": [-418, -227, -77, null], "900 K": [-472, -277, -110, null]}, "seebeck_coefficient_with_scattering_by_density_of_states_microvolt_per_K": {"300 K": [-280, -110, -23, null], "600 K": [-369, -181, -47, null], "900 K": [-421, -228, -71, null]}, "seebeck_coefficient_by_axis_microvolt_per_K": {"a": {"300 K": [-328, -148, -40, null], "600 K": [-418, -226, -77, null], "900 K": [-472, -277, -110, null]}, "c": {"300 K": [-329, -148, -40, null], "600 K": [-418, -227, -77, null], "900 K": [-472, -277, -110, null]}}, "conductivity_over_relaxation_time_1e18_per_ohm_m_s": {"300 K": [0.1, 1.0, 9.2, null], "600 K": [0.098, 0.97, 9.1, null], "900 K": [0.095, 0.94, 8.9, null]}, "conductivity_over_relaxation_time_by_axis_1e18_per_ohm_m_s": {"a": {"300 K": [0.092, 0.91, 8.3, null], "600 K": [0.089, 0.88, 8.2, null], "900 K": [0.087, 0.86, 8.1, null]}, "c": {"300 K": [0.12, 1.2, 11, null], "600 K": [0.12, 1.1, 11, null], "900 K": [0.11, 1.1, 10, null]}}, "fermi_level_above_the_conduction_band_bottom_eV": {"300 K": [-0.03, 0.05, 0.27, null], "600 K": [-0.12, 0.01, 0.26, null], "900 K": [-0.23, -0.04, 0.24, null]}, "conductivity_mass_in_electron_masses": {"300 K": [0.28, 0.28, 0.31, null], "600 K": [0.29, 0.29, 0.31, null], "900 K": [0.3, 0.3, 0.32, null]}, "seebeck_mass_in_electron_masses": {"300 K": [0.28, 0.28, 0.29, null], "600 K": [0.28, 0.28, 0.29, null], "900 K": [0.28, 0.28, 0.29, null]}, "highest_power_factor_over_relaxation_time_1e10_W_per_m_K2_s": {"300 K": 2.2, "600 K": 6.1, "900 K": 11}, "doping_at_that_power_factor_per_cm3": {"300 K": 1e+19, "600 K": 4e+19, "900 K": 7e+19}, "seebeck_coefficient_at_that_power_factor_microvolt_per_K": {"300 K": -130, "600 K": -132, "900 K": -136}, "gap_of_these_bands_eV": 3.74}, "structure": {"cell": {"a": 4.411, "c": 2.87}, "sites": [["Ge", "2a", 0, 0, 0], ["O", "4f", 0.306, 0.306, 0]], "relaxed_in": "r²SCAN", "starting_structure": "a measured one from the Crystallography Open Database"}, "ground_state": {"method": "r²SCAN", "program": "dft", "energy_above_hull_meV_per_atom": 0, "magnetic_order": "none"}, "notes_on_the_results": {"notes": ["The bands are r²SCAN's, corrected by a fit to HSE06's own levels at 69 k-points. Near the edges the fit misses a point that is left out of it by about 1 meV, on average.", "The bands have a gap of 3.74 eV, against a gap of 2.52 eV in r²SCAN with spin–orbit coupling.", "Within 0.3 eV of their bottom, the conduction bands have minima at Γ (one valley).", "A null Seebeck coefficient at one doping is where the Fermi level would lie over 0.5 eV beyond the gap, which wasn't calculated."]}, "run_times": {"this_property": ["r²SCAN+SOC single point with band energies, 4 runs (6 atoms, 160 k-points): from 19 s (bands at 19 k-points) to 32 s (bands at 80 k-points) on 4 vCPUs, summing to 98 s.", "Gaussian-process model of a hybrid's correction to the bands, 3 runs: 1 to 2 s each on 4 vCPUs (AMD EPYC), summing to 4 s.", "HSE06+SOC single point with band energies, 2 runs (6 atoms, 108 k-points, light settings): 2.0 min (bands at 20 k-points) and 4.2 min (bands at 28 k-points) on 16 vCPUs (AMD EPYC).", "BoltzTraP2, band interpolation and Boltzmann transport (6 atoms, 4 bands, 118 irreducible k-points): 10 s on 4 vCPUs (AMD EPYC).", "BoltzTraP2, band interpolation and search for valleys (6 atoms, 4 bands, 118 irreducible k-points): 4 s on 4 vCPUs (AMD EPYC).", "Together these used 1.8 vCPU-hours."]}}